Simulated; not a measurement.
{"material": "amorphous Zn₀.₉Si₀.₁O₁.₁ on GaN", "family": "amorphous insulators on GaN and silicon carbide", "design": {"channel": "GaN", "host": "Zn", "guest": "Si", "share": 0.1, "nitrogen": 0}, "what": "one periodic stack of amorphous Zn₀.₉Si₀.₁O₁.₁ and GaN(0001), with two interfaces", "formula": "Ga120Zn62H18N120O85Si7", "method": "Quenched from the melt with the learned potential PET-MAD, and partly relaxed in r²SCAN with the channel's inner planes held. The barriers use this stack's line-up, HSE06 edges for the channel, and dielectric-dependent PBE0 edges for the vibrating glass. The channel is two mirrored halves, whose backs are capped with hydrogen and face each other across a gap.", "check_against_measurements": {"summary": "Barriers for holes were compared with 18 photoemission values from three groups, mostly of simple oxides on GaN. A change of insulator within one group's values was 0.63 eV off, against 1.03 eV for predicting no change, but among the metal oxides alone it was hardly better than predicting no change. Barriers for electrons failed the same check (1.6 eV off, no better than no change), and oxynitrides, the interface's own dipole and the other properties are unchecked.", "properties": {"barrier for holes": {"bar": "missed, with an error in a change of 0.63 eV, where 0.5 was allowed and predicting no change gives 1.03", "least_change_taken_as_resolved": "0.65 eV"}}, "failed": {"barrier for electrons": "an error in a change of 1.63 eV, against a bar of 0.50 and 1.60 for predicting no change"}}, "known_limit": "Against 12 measured cases on GaN and SiC, ten of this method's conduction edges were within about 0.8 eV, as often high as low. MgO's was about 3 eV too low, and that of an oxide of Al and Ti 1.5 eV too high. So a change in the barrier for electrons between insulators was no better than predicting none.", "caveats": ["By our own rule, a cell is partly crystallised if its cations' strongest Bragg peak is over half a perfect crystal's. Glassy ones have 0.15 to 0.4 of it, and some lie between.", "The hybrid's gaps of these glasses can miss those of real films by about 2 eV either way. Silica's is 9.9 eV against a measured 8.9 (Afanas'ev and Stesmans, 2000), and MgO's barriers on GaN are 2.3 eV for holes and 0.1 for electrons, against a measured 1.2 and 2.8 (Supardan and colleagues, 2019)."], "against_photoemission": "This very pair wasn't compared. In the check's ZnO on GaN, the barrier for holes is 0.71 eV below one group's measured value. This design may miss by another amount.", "quench_ps": 14.1, "partly_crystallised": false, "strongest_bragg_peak_of_the_cations": 0.312, "barriers_ev": {"electrons": 0.111, "holes": 0.482}, "r2scan_gap_at_one_k_point_ev": 1.918, "largest_force_left_ev_angstrom": 0.09, "structure_from_learned_potential": {"lattice_angstrom": [[9.567, 5.524, 0.0], [-9.567, 5.524, 0.0], [0.0, 0.0, 48.456]], "sites_fractional": [["Ga", 0.9939, 0.4993, 0.5799], ["Ga", 0.1618, 0.8342, 0.5783], ["Ga", 0.001, 0.0096, 0.5795], ["Ga", 0.1694, 0.3429, 0.5801], ["Ga", 0.3293, 0.6755, 0.579], ["Ga", 0.3327, 0.1746, 0.5789], ["Ga", 0.5013, 0.5065, 0.5798], ["Ga", 0.666, 0.8366, 0.5793], ["Ga", 0.5046, 0.0055, 0.5773], ["Ga", 0.6658, 0.3382, 0.5779], ["Ga", 0.8333, 0.6703, 0.5772], ["Ga", 0.8315, 0.1692, 0.5801], ["N", 0.1603, 0.6674, 0.5658], ["N", 0.3318, 0.0032, 0.5668], ["N", 0.1672, 0.1749, 0.5661], ["N", 0.3351, 0.5097, 0.5669], ["N", 0.499, 0.8358, 0.5655], ["N", 0.4987, 0.3391, 0.5656], ["N", 0.6659, 0.6705, 0.5655], ["N", 0.8325, 0.0037, 0.5662], ["N", 0.6691, 0.1729, 0.5651], ["N", 0.8325, 0.5033, 0.5649], ["N", 0.0006, 0.8416, 0.5658], ["N", 0.9997, 0.3353, 0.5665], ["Ga", 0.1654, 0.6661, 0.5255], ["Ga", 0.3331, 0.0005, 0.5257], ["Ga", 0.1665, 0.1678, 0.5257], ["Ga", 0.3336, 0.5011, 0.526], ["Ga", 0.5, 0.8331, 0.5253], ["Ga", 0.5, 0.3343, 0.5254], ["Ga", 0.6661, 0.6669, 0.5254], ["Ga", 0.8332, 0.0006, 0.5258], ["Ga", 0.6679, 0.1678, 0.5252], ["Ga", 0.8337, 0.5002, 0.5251], ["Ga", 0.0002, 0.8348, 0.5254], ["Ga", 0.9999, 0.3333, 0.5261], ["N", 0.0, 0.5, 0.5122], ["N", 0.1667, 0.8333, 0.5122], ["N", 0.0, 0.0, 0.5122], ["N", 0.1667, 0.3333, 0.5122], ["N", 0.3333, 0.6667, 0.5122], ["N", 0.3333, 0.1667, 0.5122], ["N", 0.5, 0.5, 0.5122], ["N", 0.6667, 0.8333, 0.5122], ["N", 0.5, 0.0, 0.5122], ["N", 0.6667, 0.3333, 0.5122], ["N", 0.8333, 0.6667, 0.5122], ["N", 0.8333, 0.1667, 0.5122], ["Ga", 0.0, 0.5, 0.4718], ["Ga", 0.1667, 0.8333, 0.4718], ["Ga", 0.0, 0.0, 0.4718], ["Ga", 0.1667, 0.3333, 0.4718], ["Ga", 0.3333, 0.6667, 0.4718], ["Ga", 0.3333, 0.1667, 0.4718], ["Ga", 0.5, 0.5, 0.4718], ["Ga", 0.6667, 0.8333, 0.4718], ["Ga", 0.5, 0.0, 0.4718], ["Ga", 0.6667, 0.3333, 0.4718], ["Ga", 0.8333, 0.6667, 0.4718], ["Ga", 0.8333, 0.1667, 0.4718], ["N", 0.1667, 0.6667, 0.4586], ["N", 0.3333, 1.0, 0.4586], ["N", 0.1667, 0.1667, 0.4586], ["N", 0.3333, 0.5, 0.4586], ["N", 0.5, 0.8333, 0.4586], ["N", 0.5, 0.3333, 0.4586], ["N", 0.6667, 0.6667, 0.4586], ["N", 0.8333, 1.0, 0.4586], ["N", 0.6667, 0.1667, 0.4586], ["N", 0.8333, 0.5, 0.4586], ["N", 0.0, 0.8333, 0.4586], ["N", 1.0, 0.3333, 0.4586], ["Ga", 0.1667, 0.6667, 0.4182], ["Ga", 0.3333, 1.0, 0.4182], ["Ga", 0.1667, 0.1667, 0.4182], ["Ga", 0.3333, 0.5, 0.4182], ["Ga", 0.5, 0.8333, 0.4182], ["Ga", 0.5, 0.3333, 0.4182], ["Ga", 0.6667, 0.6667, 0.4182], ["Ga", 0.8333, 1.0, 0.4182], ["Ga", 0.6667, 0.1667, 0.4182], ["Ga", 0.8333, 0.5, 0.4182], ["Ga", 0.0, 0.8333, 0.4182], ["Ga", 1.0, 0.3333, 0.4182], ["N", 0.0, 0.5, 0.405], ["N", 0.1667, 0.8333, 0.405], ["N", 0.0, 0.0, 0.405], ["N", 0.1667, 0.3333, 0.405], ["N", 0.3333, 0.6667, 0.405], ["N", 0.3333, 0.1667, 0.405], ["N", 0.5, 0.5, 0.405], ["N", 0.6667, 0.8333, 0.405], ["N", 0.5, 0.0, 0.405], ["N", 0.6667, 0.3333, 0.405], ["N", 0.8333, 0.6667, 0.405], ["N", 0.8333, 0.1667, 0.405], ["Ga", 0.0, 0.5, 0.3646], ["Ga", 0.1667, 0.8333, 0.3646], ["Ga", 0.0, 0.0, 0.3646], ["Ga", 0.1667, 0.3333, 0.3646], ["Ga", 0.3333, 0.6667, 0.3646], ["Ga", 0.3333, 0.1667, 0.3646], ["Ga", 0.5, 0.5, 0.3646], ["Ga", 0.6667, 0.8333, 0.3646], ["Ga", 0.5, 0.0, 0.3646], ["Ga", 0.6667, 0.3333, 0.3646], ["Ga", 0.8333, 0.6667, 0.3646], ["Ga", 0.8333, 0.1667, 0.3646], ["N", 0.1667, 0.6667, 0.3514], ["N", 0.3333, 1.0, 0.3514], ["N", 0.1667, 0.1667, 0.3514], ["N", 0.3333, 0.5, 0.3514], ["N", 0.5, 0.8333, 0.3514], ["N", 0.5, 0.3333, 0.3514], ["N", 0.6667, 0.6667, 0.3514], ["N", 0.8333, 1.0, 0.3514], ["N", 0.6667, 0.1667, 0.3514], ["N", 0.8333, 0.5, 0.3514], ["N", 0.0, 0.8333, 0.3514], ["N", 1.0, 0.3333, 0.3514], ["H", 0.3333, 1.0, 0.3304], ["H", 0.1667, 0.1667, 0.3304], ["H", 0.3333, 0.5, 0.3304], ["H", 0.5, 0.8333, 0.3304], ["H", 0.6667, 0.6667, 0.3304], ["H", 0.6667, 0.1667, 0.3304], ["H", 0.8333, 0.5, 0.3304], ["H", 0.0, 0.8333, 0.3304], ["H", 1.0, 0.3333, 0.3304], ["Ga", 0.0057, 0.5028, 0.9996], ["Ga", 0.1737, 0.8399, 0.0013], ["Ga", 0.0049, 0.0048, 0.0005], ["Ga", 0.1732, 0.3371, 0.9994], ["Ga", 0.3375, 0.669, 0.9995], ["Ga", 0.3377, 0.1679, 0.0013], ["Ga", 0.5033, 0.5005, 0.0002], ["Ga", 0.6717, 0.837, 0.0012], ["Ga", 0.5016, 0.0023, 0.0017], ["Ga", 0.6723, 0.3358, 0.9992], ["Ga", 0.8392, 0.6692, 0.0004], ["Ga", 0.8379, 0.1703, 0.0002], ["N", 0.1709, 0.6704, 0.0128], ["N", 0.3374, 0.0035, 0.0148], ["N", 0.1724, 0.171, 0.0132], ["N", 0.3377, 0.5021, 0.0133], ["N", 0.5031, 0.8356, 0.0133], ["N", 0.5048, 0.3347, 0.013], ["N", 0.6707, 0.668, 0.0129], ["N", 0.837, 0.004, 0.0138], ["N", 0.6701, 0.1687, 0.0131], ["N", 0.8393, 0.5028, 0.0132], ["N", 0.0047, 0.8369, 0.0132], ["N", 0.0059, 0.3366, 0.0127], ["Ga", 0.1672, 0.6668, 0.0534], ["Ga", 0.3338, 0.0005, 0.0545], ["Ga", 0.1674, 0.1675, 0.0536], ["Ga", 0.3338, 0.5001, 0.0534], ["Ga", 0.5001, 0.8332, 0.0537], ["Ga", 0.501, 0.3337, 0.0535], ["Ga", 0.6671, 0.6666, 0.0535], ["Ga", 0.8339, 0.0008, 0.0538], ["Ga", 0.6674, 0.1674, 0.0535], ["Ga", 0.8342, 0.5002, 0.0534], ["Ga", 0.0005, 0.8338, 0.0536], ["Ga", 0.001, 0.3339, 0.0533], ["N", 0.0, 0.5, 0.0668], ["N", 0.1667, 0.8333, 0.0668], ["N", 0.0, 0.0, 0.0668], ["N", 0.1667, 0.3333, 0.0668], ["N", 0.3333, 0.6667, 0.0668], ["N", 0.3333, 0.1667, 0.0668], ["N", 0.5, 0.5, 0.0668], ["N", 0.6667, 0.8333, 0.0668], ["N", 0.5, 0.0, 0.0668], ["N", 0.6667, 0.3333, 0.0668], ["N", 0.8333, 0.6667, 0.0668], ["N", 0.8333, 0.1667, 0.0668], ["Ga", 0.0, 0.5, 0.1072], ["Ga", 0.1667, 0.8333, 0.1072], ["Ga", 0.0, 0.0, 0.1072], ["Ga", 0.1667, 0.3333, 0.1072], ["Ga", 0.3333, 0.6667, 0.1072], ["Ga", 0.3333, 0.1667, 0.1072], ["Ga", 0.5, 0.5, 0.1072], ["Ga", 0.6667, 0.8333, 0.1072], ["Ga", 0.5, 0.0, 0.1072], ["Ga", 0.6667, 0.3333, 0.1072], ["Ga", 0.8333, 0.6667, 0.1072], ["Ga", 0.8333, 0.1667, 0.1072], ["N", 0.1667, 0.6667, 0.1204], ["N", 0.3333, 1.0, 0.1204], ["N", 0.1667, 0.1667, 0.1204], ["N", 0.3333, 0.5, 0.1204], ["N", 0.5, 0.8333, 0.1204], ["N", 0.5, 0.3333, 0.1204], ["N", 0.6667, 0.6667, 0.1204], ["N", 0.8333, 1.0, 0.1204], ["N", 0.6667, 0.1667, 0.1204], ["N", 0.8333, 0.5, 0.1204], ["N", 0.0, 0.8333, 0.1204], ["N", 1.0, 0.3333, 0.1204], ["Ga", 0.1667, 0.6667, 0.1608], ["Ga", 0.3333, 1.0, 0.1608], ["Ga", 0.1667, 0.1667, 0.1608], ["Ga", 0.3333, 0.5, 0.1608], ["Ga", 0.5, 0.8333, 0.1608], ["Ga", 0.5, 0.3333, 0.1608], ["Ga", 0.6667, 0.6667, 0.1608], ["Ga", 0.8333, 1.0, 0.1608], ["Ga", 0.6667, 0.1667, 0.1608], ["Ga", 0.8333, 0.5, 0.1608], ["Ga", 0.0, 0.8333, 0.1608], ["Ga", 1.0, 0.3333, 0.1608], ["N", 0.0, 0.5, 0.174], ["N", 0.1667, 0.8333, 0.174], ["N", 0.0, 0.0, 0.174], ["N", 0.1667, 0.3333, 0.174], ["N", 0.3333, 0.6667, 0.174], ["N", 0.3333, 0.1667, 0.174], ["N", 0.5, 0.5, 0.174], ["N", 0.6667, 0.8333, 0.174], ["N", 0.5, 0.0, 0.174], ["N", 0.6667, 0.3333, 0.174], ["N", 0.8333, 0.6667, 0.174], ["N", 0.8333, 0.1667, 0.174], ["Ga", 0.0, 0.5, 0.2144], ["Ga", 0.1667, 0.8333, 0.2144], ["Ga", 0.0, 0.0, 0.2144], ["Ga", 0.1667, 0.3333, 0.2144], ["Ga", 0.3333, 0.6667, 0.2144], ["Ga", 0.3333, 0.1667, 0.2144], ["Ga", 0.5, 0.5, 0.2144], ["Ga", 0.6667, 0.8333, 0.2144], ["Ga", 0.5, 0.0, 0.2144], ["Ga", 0.6667, 0.3333, 0.2144], ["Ga", 0.8333, 0.6667, 0.2144], ["Ga", 0.8333, 0.1667, 0.2144], ["N", 0.1667, 0.6667, 0.2276], ["N", 0.3333, 1.0, 0.2276], ["N", 0.1667, 0.1667, 0.2276], ["N", 0.3333, 0.5, 0.2276], ["N", 0.5, 0.8333, 0.2276], ["N", 0.5, 0.3333, 0.2276], ["N", 0.6667, 0.6667, 0.2276], ["N", 0.8333, 1.0, 0.2276], ["N", 0.6667, 0.1667, 0.2276], ["N", 0.8333, 0.5, 0.2276], ["N", 0.0, 0.8333, 0.2276], ["N", 1.0, 0.3333, 0.2276], ["H", 0.3333, 1.0, 0.2487], ["H", 0.1667, 0.1667, 0.2487], ["H", 0.3333, 0.5, 0.2487], ["H", 0.5, 0.8333, 0.2487], ["H", 0.6667, 0.6667, 0.2487], ["H", 0.6667, 0.1667, 0.2487], ["H", 0.8333, 0.5, 0.2487], ["H", 0.0, 0.8333, 0.2487], ["H", 1.0, 0.3333, 0.2487], ["O", 0.5297, 0.1976, 0.6619], ["Zn", 0.8068, 0.1608, 0.6826], ["Zn", 0.1638, 0.1874, 0.6385], ["O", 0.2977, 0.9589, 0.7157], ["Si", 0.2771, 0.2434, 0.6899], ["O", 0.9564, 0.6807, 0.7039], ["O", 0.885, 0.8585, 0.9083], ["Zn", 0.3932, 0.6471, 0.8849], ["O", 0.2318, 0.7825, 0.7527], ["Zn", 0.6724, 0.1858, 0.6352], ["O", 0.3429, 0.6604, 0.9619], ["Si", 0.3436, 0.0078, 0.95], ["Zn", 0.1684, 0.027, 0.8327], ["Zn", 0.0285, 0.6884, 0.9472], ["Zn", 0.8312, 0.9496, 0.8024], ["Zn", 0.6816, 0.677, 0.6356], ["Zn", 0.5522, 0.8678, 0.7826], ["O", 0.5217, 0.0153, 0.6152], ["O", 0.0022, 0.1876, 0.9064], ["Zn", 0.7805, 0.4617, 0.8797], ["O", 0.2285, 0.5827, 0.8348], ["Zn", 0.2864, 0.2284, 0.7885], ["Zn", 0.7671, 0.2876, 0.8053], ["O", 0.5416, 0.6731, 0.9091], ["O", 0.5967, 0.3529, 0.8623], ["Zn", 0.1478, 0.5845, 0.7439], ["Si", 0.2243, 0.7554, 0.6374], ["O", 0.1784, 0.2445, 0.7149], ["Zn", 0.5199, 0.859, 0.6384], ["Si", 0.4005, 0.5256, 0.7702], ["O", 0.0057, 0.9284, 0.7445], ["Zn", 0.4902, 0.1217, 0.7804], ["O", 0.4812, 0.004, 0.9629], ["O", 0.7996, 0.63, 0.7677], ["O", 0.0964, 0.2075, 0.781], ["O", 0.1422, 0.8177, 0.6182], ["Zn", 0.0922, 0.8478, 0.7205], ["Zn", 0.2874, 0.6429, 0.6865], ["O", 0.647, 0.8571, 0.8211], ["O", 0.1815, 0.3365, 0.9603], ["Zn", 0.3006, 0.4543, 0.8318], ["O", 0.0721, 0.7002, 0.9099], ["Zn", 0.8046, 0.6991, 0.6887], ["O", 0.8521, 0.6782, 0.9616], ["O", 0.3845, 0.43, 0.7974], ["Zn", 0.0483, 0.5522, 0.8238], ["Zn", 0.0989, 0.1283, 0.7468], ["O", 0.6833, 0.5188, 0.9063], ["Zn", 0.507, 0.6711, 0.9463], ["Zn", 0.5853, 0.8153, 0.6925], ["Zn", 0.2352, 0.8593, 0.7912], ["Zn", 0.6626, 0.3621, 0.687], ["Zn", 0.0291, 0.8198, 0.8928], ["O", 0.1393, 0.6386, 0.6602], ["O", 0.3333, 0.1849, 0.6175], ["O", 0.0544, 0.7199, 0.8069], ["O", 0.8257, 0.1642, 0.6188], ["O", 0.2136, 0.0945, 0.6739], ["O", 0.6567, 0.4086, 0.7268], ["Zn", 0.0573, 0.3572, 0.7778], ["O", 0.6917, 0.352, 0.9617], ["O", 0.4244, 0.2343, 0.7601], ["O", 0.8281, 0.3493, 0.6766], ["Zn", 0.1782, 0.3267, 0.8891], ["O", 0.3426, 0.149, 0.9622], ["O", 0.6744, 0.8425, 0.9626], ["O", 0.2064, 0.5113, 0.902], ["O", 0.9508, 0.3438, 0.815], ["Zn", 0.6782, 0.502, 0.9449], ["Zn", 0.8345, 0.9491, 0.7335], ["O", 0.4478, 0.682, 0.6636], ["Zn", 0.3829, 0.055, 0.6304], ["Zn", 0.9602, 0.7984, 0.7796], ["O", 0.9757, 0.4571, 0.7611], ["O", 0.8389, 0.6711, 0.6149], ["Zn", 0.3605, 0.7741, 0.8335], ["O", 0.5046, 0.4924, 0.9614], ["Zn", 0.6406, 0.9697, 0.8511], ["O", 0.5075, 0.5138, 0.6186], ["O", 0.321, 0.3578, 0.6656], ["O", 0.4124, 0.7925, 0.7132], ["O", 0.7739, 0.6998, 0.8562], ["Zn", 0.6693, 0.6627, 0.7488], ["O", 0.9525, 0.5706, 0.8574], ["Zn", 0.0054, 0.1696, 0.9452], ["O", 0.8374, 0.1769, 0.9616], ["Zn", 0.9287, 0.7252, 0.8356], ["O", 0.6986, 0.5235, 0.6631], ["O", 0.9718, 0.4806, 0.6176], ["O", 0.4503, 0.831, 0.869], ["O", 0.1813, 0.362, 0.6185], ["O", 0.4677, 0.4757, 0.7439], ["Zn", 0.5039, 0.4362, 0.8836], ["O", 0.2622, 0.0487, 0.7984], ["O", 0.3516, 0.0158, 0.9165], ["O", 0.8456, 0.0817, 0.8587], ["O", 0.4201, 0.274, 0.7061], ["Si", 0.5335, 0.1993, 0.8485], ["O", 0.0195, 0.5109, 0.9606], ["O", 0.1007, 0.9862, 0.8713], ["O", 0.0004, 0.0125, 0.9631], ["O", 0.4575, 0.547, 0.8578], ["Zn", 0.3511, 0.5126, 0.6399], ["O", 0.6718, 0.9817, 0.6678], ["Zn", 0.9834, 0.8446, 0.6334], ["O", 0.3371, 0.8943, 0.6548], ["O", 0.9981, 0.2195, 0.6647], ["O", 0.8414, 0.8318, 0.6589], ["Zn", 0.9457, 0.0193, 0.8832], ["Zn", 0.6167, 0.6892, 0.8384], ["O", 0.7084, 0.7723, 0.7149], ["Zn", 0.2868, 0.1151, 0.8894], ["Zn", 0.9925, 0.229, 0.8378], ["Zn", 0.4866, 0.9849, 0.8945], ["Si", 0.4939, 0.3449, 0.7356], ["Zn", 0.9823, 0.5366, 0.6875], ["Zn", 0.6621, 0.0048, 0.9477], ["Zn", 0.8084, 0.4648, 0.7556], ["Zn", 0.187, 0.5109, 0.9426], ["Zn", 0.7132, 0.7035, 0.8939], ["Zn", 0.0532, 0.3076, 0.7016], ["O", 0.1257, 0.5045, 0.7068], ["O", 0.6624, 0.03, 0.9104], ["Zn", 0.9989, 0.3382, 0.635], ["Zn", 0.8185, 0.1835, 0.8924], ["O", 0.2007, 0.8688, 0.9625], ["O", 0.5289, 0.6853, 0.7724], ["O", 0.0094, 0.0223, 0.6181], ["O", 0.3665, 0.1112, 0.8542], ["Zn", 0.0546, 0.5429, 0.8888], ["O", 0.7007, 0.2561, 0.7684], ["Zn", 0.3697, 0.0525, 0.6822], ["O", 0.3326, 0.2973, 0.9047], ["O", 0.6627, 0.8335, 0.6173], ["Zn", 0.8284, 0.995, 0.6404], ["O", 0.6604, 0.3398, 0.616], ["Zn", 0.5098, 0.3534, 0.6383], ["Zn", 0.3445, 0.3209, 0.9444], ["O", 0.7566, 0.9812, 0.7691], ["O", 0.4178, 0.8969, 0.8037], ["O", 0.8686, 0.138, 0.7207], ["O", 0.6087, 0.1212, 0.8636], ["Zn", 0.8484, 0.8483, 0.947], ["Si", 0.37, 0.8836, 0.7332], ["Zn", 0.8426, 0.3466, 0.9428], ["O", 0.5786, 0.2174, 0.8162], ["Zn", 0.7516, 0.1419, 0.7497], ["O", 0.2514, 0.5097, 0.764], ["O", 0.3145, 0.7081, 0.617], ["O", 0.1717, 0.2778, 0.8498], ["Zn", 0.8233, 0.5039, 0.634], ["O", 0.8706, 0.3733, 0.9031], ["O", 0.5045, 0.9901, 0.7516], ["O", 0.9664, 0.9066, 0.8133]]}, "structure_after_r2scan": {"lattice_angstrom": [[9.567, 5.524, 0.0], [-9.567, 5.524, 0.0], [0.0, 0.0, 48.456]], "sites_fractional": [["Ga", 0.9917, 0.4941, 0.5801], ["Ga", 0.1597, 0.8295, 0.5786], ["Ga", 0.9986, 0.0043, 0.5795], ["Ga", 0.1667, 0.3379, 0.5802], ["Ga", 0.3273, 0.6711, 0.5789], ["Ga", 0.3305, 0.1697, 0.5791], ["Ga", 0.499, 0.5014, 0.5799], ["Ga", 0.6639, 0.832, 0.5793], ["Ga", 0.5021, 0.0007, 0.5774], ["Ga", 0.6635, 0.3332, 0.5778], ["Ga", 0.8311, 0.6654, 0.5773], ["Ga", 0.829, 0.1641, 0.58], ["N", 0.1582, 0.6631, 0.5658], ["N", 0.3295, 0.9988, 0.5668], ["N", 0.1652, 0.1704, 0.5661], ["N", 0.333, 0.5053, 0.5669], ["N", 0.4972, 0.8318, 0.5654], ["N", 0.4964, 0.3345, 0.5656], ["N", 0.6639, 0.666, 0.5656], ["N", 0.8305, 0.9991, 0.5661], ["N", 0.6667, 0.1682, 0.565], ["N", 0.8307, 0.4988, 0.5649], ["N", 0.9987, 0.8369, 0.5659], ["N", 0.9976, 0.3308, 0.5664], ["Ga", 0.1651, 0.6657, 0.5256], ["Ga", 0.3328, 0.0001, 0.5258], ["Ga", 0.1663, 0.1675, 0.5258], ["Ga", 0.3335, 0.5007, 0.5261], ["Ga", 0.5, 0.8329, 0.5254], ["Ga", 0.4998, 0.334, 0.5255], ["Ga", 0.666, 0.6666, 0.5255], ["Ga", 0.833, 0.0002, 0.5259], ["Ga", 0.6677, 0.1674, 0.5252], ["Ga", 0.8335, 0.4998, 0.5252], ["Ga", 0.0, 0.8344, 0.5255], ["Ga", 0.9997, 0.333, 0.5261], ["N", 0.0, 0.5, 0.5122], ["N", 0.1667, 0.8333, 0.5122], ["N", 0.0, 0.0, 0.5122], ["N", 0.1667, 0.3333, 0.5122], ["N", 0.3333, 0.6667, 0.5122], ["N", 0.3333, 0.1667, 0.5122], ["N", 0.5, 0.5, 0.5122], ["N", 0.6667, 0.8333, 0.5122], ["N", 0.5, 0.0, 0.5122], ["N", 0.6667, 0.3333, 0.5122], ["N", 0.8333, 0.6667, 0.5122], ["N", 0.8333, 0.1667, 0.5122], ["Ga", 0.0, 0.5, 0.4718], ["Ga", 0.1667, 0.8333, 0.4718], ["Ga", 0.0, 0.0, 0.4718], ["Ga", 0.1667, 0.3333, 0.4718], ["Ga", 0.3333, 0.6667, 0.4718], ["Ga", 0.3333, 0.1667, 0.4718], ["Ga", 0.5, 0.5, 0.4718], ["Ga", 0.6667, 0.8333, 0.4718], ["Ga", 0.5, 0.0, 0.4718], ["Ga", 0.6667, 0.3333, 0.4718], ["Ga", 0.8333, 0.6667, 0.4718], ["Ga", 0.8333, 0.1667, 0.4718], ["N", 0.1667, 0.6667, 0.4586], ["N", 0.3333, 1.0, 0.4586], ["N", 0.1667, 0.1667, 0.4586], ["N", 0.3333, 0.5, 0.4586], ["N", 0.5, 0.8333, 0.4586], ["N", 0.5, 0.3333, 0.4586], ["N", 0.6667, 0.6667, 0.4586], ["N", 0.8333, 1.0, 0.4586], ["N", 0.6667, 0.1667, 0.4586], ["N", 0.8333, 0.5, 0.4586], ["N", 0.0, 0.8333, 0.4586], ["N", 1.0, 0.3333, 0.4586], ["Ga", 0.1667, 0.6667, 0.4182], ["Ga", 0.3333, 1.0, 0.4182], ["Ga", 0.1667, 0.1667, 0.4182], ["Ga", 0.3333, 0.5, 0.4182], ["Ga", 0.5, 0.8333, 0.4182], ["Ga", 0.5, 0.3333, 0.4182], ["Ga", 0.6667, 0.6667, 0.4182], ["Ga", 0.8333, 1.0, 0.4182], ["Ga", 0.6667, 0.1667, 0.4182], ["Ga", 0.8333, 0.5, 0.4182], ["Ga", 0.0, 0.8333, 0.4182], ["Ga", 1.0, 0.3333, 0.4182], ["N", 0.0, 0.5, 0.405], ["N", 0.1667, 0.8333, 0.405], ["N", 0.0, 0.0, 0.405], ["N", 0.1667, 0.3333, 0.405], ["N", 0.3333, 0.6667, 0.405], ["N", 0.3333, 0.1667, 0.405], ["N", 0.5, 0.5, 0.405], ["N", 0.6667, 0.8333, 0.405], ["N", 0.5, 0.0, 0.405], ["N", 0.6667, 0.3333, 0.405], ["N", 0.8333, 0.6667, 0.405], ["N", 0.8333, 0.1667, 0.405], ["Ga", 0.0, 0.5, 0.3646], ["Ga", 0.1667, 0.8333, 0.3646], ["Ga", 0.0, 0.0, 0.3646], ["Ga", 0.1667, 0.3333, 0.3646], ["Ga", 0.3333, 0.6667, 0.3646], ["Ga", 0.3333, 0.1667, 0.3646], ["Ga", 0.5, 0.5, 0.3646], ["Ga", 0.6667, 0.8333, 0.3646], ["Ga", 0.5, 0.0, 0.3646], ["Ga", 0.6667, 0.3333, 0.3646], ["Ga", 0.8333, 0.6667, 0.3646], ["Ga", 0.8333, 0.1667, 0.3646], ["N", 0.1667, 0.6667, 0.3514], ["N", 0.3333, 1.0, 0.3514], ["N", 0.1667, 0.1667, 0.3514], ["N", 0.3333, 0.5, 0.3514], ["N", 0.5, 0.8333, 0.3514], ["N", 0.5, 0.3333, 0.3514], ["N", 0.6667, 0.6667, 0.3514], ["N", 0.8333, 1.0, 0.3514], ["N", 0.6667, 0.1667, 0.3514], ["N", 0.8333, 0.5, 0.3514], ["N", 0.0, 0.8333, 0.3514], ["N", 1.0, 0.3333, 0.3514], ["H", 0.3333, 1.0, 0.3304], ["H", 0.1667, 0.1667, 0.3304], ["H", 0.3333, 0.5, 0.3304], ["H", 0.5, 0.8333, 0.3304], ["H", 0.6667, 0.6667, 0.3304], ["H", 0.6667, 0.1667, 0.3304], ["H", 0.8333, 0.5, 0.3304], ["H", 0.0, 0.8333, 0.3304], ["H", 1.0, 0.3333, 0.3304], ["Ga", 0.0041, 0.5005, 0.9993], ["Ga", 0.1721, 0.8376, 0.0011], ["Ga", 0.0035, 0.0026, 0.0001], ["Ga", 0.1719, 0.335, 0.9991], ["Ga", 0.3361, 0.6671, 0.9991], ["Ga", 0.3366, 0.1656, 0.0009], ["Ga", 0.5017, 0.4979, 0.0], ["Ga", 0.6702, 0.8347, 0.001], ["Ga", 0.5005, 0.0004, 0.0015], ["Ga", 0.6712, 0.3337, 0.9992], ["Ga", 0.8378, 0.667, 0.0002], ["Ga", 0.8363, 0.1679, 0.0], ["N", 0.1698, 0.6686, 0.0127], ["N", 0.3361, 0.0014, 0.0147], ["N", 0.1715, 0.169, 0.013], ["N", 0.3364, 0.5004, 0.0132], ["N", 0.5019, 0.8338, 0.0132], ["N", 0.5035, 0.3324, 0.013], ["N", 0.6694, 0.666, 0.0129], ["N", 0.8359, 0.0018, 0.0137], ["N", 0.669, 0.1667, 0.0132], ["N", 0.8383, 0.5009, 0.0132], ["N", 0.0037, 0.8351, 0.0132], ["N", 0.0047, 0.3345, 0.0126], ["Ga", 0.1671, 0.6667, 0.0532], ["Ga", 0.3336, 0.0004, 0.0544], ["Ga", 0.1673, 0.1674, 0.0534], ["Ga", 0.3336, 0.4999, 0.0533], ["Ga", 0.4999, 0.8331, 0.0535], ["Ga", 0.5008, 0.3334, 0.0534], ["Ga", 0.667, 0.6664, 0.0534], ["Ga", 0.8337, 0.0006, 0.0536], ["Ga", 0.6673, 0.1671, 0.0534], ["Ga", 0.8342, 0.5001, 0.0533], ["Ga", 0.0003, 0.8336, 0.0535], ["Ga", 0.0009, 0.3337, 0.0532], ["N", 0.0, 0.5, 0.0668], ["N", 0.1667, 0.8333, 0.0668], ["N", 0.0, 0.0, 0.0668], ["N", 0.1667, 0.3333, 0.0668], ["N", 0.3333, 0.6667, 0.0668], ["N", 0.3333, 0.1667, 0.0668], ["N", 0.5, 0.5, 0.0668], ["N", 0.6667, 0.8333, 0.0668], ["N", 0.5, 0.0, 0.0668], ["N", 0.6667, 0.3333, 0.0668], ["N", 0.8333, 0.6667, 0.0668], ["N", 0.8333, 0.1667, 0.0668], ["Ga", 0.0, 0.5, 0.1072], ["Ga", 0.1667, 0.8333, 0.1072], ["Ga", 0.0, 0.0, 0.1072], ["Ga", 0.1667, 0.3333, 0.1072], ["Ga", 0.3333, 0.6667, 0.1072], ["Ga", 0.3333, 0.1667, 0.1072], ["Ga", 0.5, 0.5, 0.1072], ["Ga", 0.6667, 0.8333, 0.1072], ["Ga", 0.5, 0.0, 0.1072], ["Ga", 0.6667, 0.3333, 0.1072], ["Ga", 0.8333, 0.6667, 0.1072], ["Ga", 0.8333, 0.1667, 0.1072], ["N", 0.1667, 0.6667, 0.1204], ["N", 0.3333, 1.0, 0.1204], ["N", 0.1667, 0.1667, 0.1204], ["N", 0.3333, 0.5, 0.1204], ["N", 0.5, 0.8333, 0.1204], ["N", 0.5, 0.3333, 0.1204], ["N", 0.6667, 0.6667, 0.1204], ["N", 0.8333, 1.0, 0.1204], ["N", 0.6667, 0.1667, 0.1204], ["N", 0.8333, 0.5, 0.1204], ["N", 0.0, 0.8333, 0.1204], ["N", 1.0, 0.3333, 0.1204], ["Ga", 0.1667, 0.6667, 0.1608], ["Ga", 0.3333, 1.0, 0.1608], ["Ga", 0.1667, 0.1667, 0.1608], ["Ga", 0.3333, 0.5, 0.1608], ["Ga", 0.5, 0.8333, 0.1608], ["Ga", 0.5, 0.3333, 0.1608], ["Ga", 0.6667, 0.6667, 0.1608], ["Ga", 0.8333, 1.0, 0.1608], ["Ga", 0.6667, 0.1667, 0.1608], ["Ga", 0.8333, 0.5, 0.1608], ["Ga", 0.0, 0.8333, 0.1608], ["Ga", 1.0, 0.3333, 0.1608], ["N", 0.0, 0.5, 0.174], ["N", 0.1667, 0.8333, 0.174], ["N", 0.0, 0.0, 0.174], ["N", 0.1667, 0.3333, 0.174], ["N", 0.3333, 0.6667, 0.174], ["N", 0.3333, 0.1667, 0.174], ["N", 0.5, 0.5, 0.174], ["N", 0.6667, 0.8333, 0.174], ["N", 0.5, 0.0, 0.174], ["N", 0.6667, 0.3333, 0.174], ["N", 0.8333, 0.6667, 0.174], ["N", 0.8333, 0.1667, 0.174], ["Ga", 0.0, 0.5, 0.2144], ["Ga", 0.1667, 0.8333, 0.2144], ["Ga", 0.0, 0.0, 0.2144], ["Ga", 0.1667, 0.3333, 0.2144], ["Ga", 0.3333, 0.6667, 0.2144], ["Ga", 0.3333, 0.1667, 0.2144], ["Ga", 0.5, 0.5, 0.2144], ["Ga", 0.6667, 0.8333, 0.2144], ["Ga", 0.5, 0.0, 0.2144], ["Ga", 0.6667, 0.3333, 0.2144], ["Ga", 0.8333, 0.6667, 0.2144], ["Ga", 0.8333, 0.1667, 0.2144], ["N", 0.1667, 0.6667, 0.2276], ["N", 0.3333, 1.0, 0.2276], ["N", 0.1667, 0.1667, 0.2276], ["N", 0.3333, 0.5, 0.2276], ["N", 0.5, 0.8333, 0.2276], ["N", 0.5, 0.3333, 0.2276], ["N", 0.6667, 0.6667, 0.2276], ["N", 0.8333, 1.0, 0.2276], ["N", 0.6667, 0.1667, 0.2276], ["N", 0.8333, 0.5, 0.2276], ["N", 0.0, 0.8333, 0.2276], ["N", 1.0, 0.3333, 0.2276], ["H", 0.3333, 1.0, 0.2487], ["H", 0.1667, 0.1667, 0.2487], ["H", 0.3333, 0.5, 0.2487], ["H", 0.5, 0.8333, 0.2487], ["H", 0.6667, 0.6667, 0.2487], ["H", 0.6667, 0.1667, 0.2487], ["H", 0.8333, 0.5, 0.2487], ["H", 0.0, 0.8333, 0.2487], ["H", 1.0, 0.3333, 0.2487], ["O", 0.5229, 0.1826, 0.6618], ["Zn", 0.7931, 0.1401, 0.6827], ["Zn", 0.1555, 0.1745, 0.6387], ["O", 0.2876, 0.9332, 0.7152], ["Si", 0.2625, 0.2185, 0.6902], ["O", 0.9479, 0.6596, 0.7027], ["O", 0.8731, 0.8448, 0.908], ["Zn", 0.3843, 0.6322, 0.8841], ["O", 0.2268, 0.758, 0.7525], ["Zn", 0.6681, 0.1755, 0.6351], ["O", 0.3395, 0.6559, 0.9615], ["Si", 0.3409, 0.0026, 0.9499], ["Zn", 0.1538, 0.0009, 0.8328], ["Zn", 0.0259, 0.6835, 0.9468], ["Zn", 0.819, 0.9247, 0.8027], ["Zn", 0.6758, 0.6668, 0.6356], ["Zn", 0.5422, 0.8418, 0.7824], ["O", 0.5164, 0.0063, 0.6152], ["O", 0.9929, 0.1752, 0.9062], ["Zn", 0.7704, 0.4459, 0.8792], ["O", 0.2263, 0.5694, 0.8323], ["Zn", 0.2771, 0.2031, 0.789], ["Zn", 0.7555, 0.2647, 0.8059], ["O", 0.5295, 0.6538, 0.9087], ["O", 0.5855, 0.3354, 0.8625], ["Zn", 0.1396, 0.5599, 0.7433], ["Si", 0.219, 0.7444, 0.6374], ["O", 0.1613, 0.2139, 0.7151], ["Zn", 0.5124, 0.8459, 0.6383], ["Si", 0.3889, 0.4986, 0.7701], ["O", 0.9935, 0.9005, 0.7441], ["Zn", 0.4808, 0.0947, 0.781], ["O", 0.4789, 0.9999, 0.9629], ["O", 0.7871, 0.602, 0.7668], ["O", 0.0859, 0.182, 0.7813], ["O", 0.1373, 0.8077, 0.6183], ["Zn", 0.083, 0.8246, 0.72], ["Zn", 0.2778, 0.6206, 0.6858], ["O", 0.6338, 0.835, 0.8215], ["O", 0.1785, 0.3317, 0.9602], ["Zn", 0.2929, 0.4364, 0.8314], ["O", 0.0574, 0.6842, 0.9091], ["Zn", 0.7967, 0.6812, 0.6886], ["O", 0.8492, 0.6733, 0.9615], ["O", 0.3741, 0.4047, 0.7974], ["Zn", 0.0412, 0.5304, 0.8231], ["Zn", 0.0891, 0.0997, 0.7477], ["O", 0.6747, 0.5028, 0.9063], ["Zn", 0.5042, 0.6661, 0.946], ["Zn", 0.5765, 0.7932, 0.6923], ["Zn", 0.2248, 0.836, 0.7905], ["Zn", 0.6571, 0.3459, 0.6869], ["Zn", 0.0129, 0.802, 0.8916], ["O", 0.1334, 0.625, 0.6598], ["O", 0.3287, 0.1753, 0.6176], ["O", 0.0447, 0.6954, 0.8058], ["O", 0.8203, 0.1534, 0.6184], ["O", 0.2038, 0.072, 0.6734], ["O", 0.6435, 0.3786, 0.7266], ["Zn", 0.044, 0.3298, 0.7771], ["O", 0.6887, 0.3461, 0.9618], ["O", 0.412, 0.2047, 0.7601], ["O", 0.8198, 0.3294, 0.6755], ["Zn", 0.1691, 0.3142, 0.8891], ["O", 0.3398, 0.1438, 0.9621], ["O", 0.6706, 0.8372, 0.9625], ["O", 0.1976, 0.4996, 0.9017], ["O", 0.9413, 0.3238, 0.8145], ["Zn", 0.6751, 0.4961, 0.9449], ["Zn", 0.8235, 0.9241, 0.7333], ["O", 0.4402, 0.6638, 0.6629], ["Zn", 0.3764, 0.0439, 0.6308], ["Zn", 0.9464, 0.7701, 0.7793], ["O", 0.9652, 0.4299, 0.7594], ["O", 0.8341, 0.6618, 0.615], ["Zn", 0.3572, 0.7619, 0.8323], ["O", 0.5014, 0.4865, 0.9615], ["Zn", 0.6317, 0.9509, 0.8516], ["O", 0.5027, 0.5018, 0.6186], ["O", 0.3055, 0.3362, 0.6664], ["O", 0.403, 0.7672, 0.7125], ["O", 0.7652, 0.6779, 0.8564], ["Zn", 0.6572, 0.6367, 0.7486], ["O", 0.9425, 0.5479, 0.8565], ["Zn", 0.002, 0.165, 0.945], ["O", 0.8333, 0.1713, 0.9615], ["Zn", 0.9182, 0.6998, 0.8351], ["O", 0.6904, 0.5063, 0.6628], ["O", 0.9659, 0.4687, 0.6176], ["O", 0.4382, 0.8155, 0.8686], ["O", 0.175, 0.3511, 0.6186], ["O", 0.4566, 0.4479, 0.7441], ["Zn", 0.4945, 0.4199, 0.884], ["O", 0.2462, 0.0215, 0.7986], ["O", 0.3479, 0.0073, 0.9165], ["O", 0.8358, 0.0644, 0.8584], ["O", 0.4053, 0.2479, 0.7063], ["Si", 0.5235, 0.1818, 0.8487], ["O", 0.0162, 0.5059, 0.9605], ["O", 0.0906, 0.9717, 0.8711], ["O", 0.997, 0.0074, 0.9628], ["O", 0.448, 0.5288, 0.8578], ["Zn", 0.3441, 0.4931, 0.6404], ["O", 0.661, 0.961, 0.6678], ["Zn", 0.9794, 0.8343, 0.634], ["O", 0.3321, 0.8825, 0.6549], ["O", 0.9856, 0.197, 0.6643], ["O", 0.8356, 0.8177, 0.6592], ["Zn", 0.9369, 0.0065, 0.8834], ["Zn", 0.6086, 0.6688, 0.8385], ["O", 0.6967, 0.7475, 0.7148], ["Zn", 0.2771, 0.1012, 0.8892], ["Zn", 0.9835, 0.2111, 0.8375], ["Zn", 0.4784, 0.9699, 0.8944], ["Si", 0.4813, 0.3164, 0.7357], ["Zn", 0.9754, 0.5158, 0.6869], ["Zn", 0.6582, 0.0003, 0.9474], ["Zn", 0.7959, 0.4357, 0.7556], ["Zn", 0.1836, 0.5058, 0.9421], ["Zn", 0.7032, 0.6873, 0.8939], ["Zn", 0.039, 0.281, 0.7021], ["O", 0.1163, 0.4799, 0.7058], ["O", 0.6546, 0.0091, 0.9097], ["Zn", 0.991, 0.3246, 0.6354], ["Zn", 0.8071, 0.1679, 0.8919], ["O", 0.1982, 0.8637, 0.9624], ["O", 0.5162, 0.659, 0.7723], ["O", 0.0041, 0.0109, 0.618], ["O", 0.3565, 0.0921, 0.8543], ["Zn", 0.0435, 0.5264, 0.8886], ["O", 0.69, 0.2286, 0.769], ["Zn", 0.3649, 0.0373, 0.6829], ["O", 0.3223, 0.283, 0.9048], ["O", 0.6586, 0.8242, 0.6173], ["Zn", 0.8245, 0.9842, 0.641], ["O", 0.6566, 0.3297, 0.6157], ["Zn", 0.5064, 0.3412, 0.6383], ["Zn", 0.3415, 0.3153, 0.9441], ["O", 0.7454, 0.9535, 0.769], ["O", 0.4134, 0.8852, 0.8021], ["O", 0.8522, 0.1116, 0.7202], ["O", 0.6009, 0.1052, 0.8635], ["Zn", 0.8449, 0.843, 0.9467], ["Si", 0.362, 0.8597, 0.7325], ["Zn", 0.8385, 0.3404, 0.9424], ["O", 0.5673, 0.1997, 0.8163], ["Zn", 0.7313, 0.1094, 0.7493], ["O", 0.2394, 0.4806, 0.7633], ["O", 0.3106, 0.701, 0.6167], ["O", 0.1624, 0.2636, 0.8502], ["Zn", 0.8187, 0.4939, 0.6339], ["O", 0.8601, 0.3572, 0.9029], ["O", 0.4994, 0.9691, 0.7498], ["O", 0.9515, 0.877, 0.8131]]}, "definitions": "The barrier for holes is the channel's valence edge less the insulator's, and that for electrons is the insulator's conduction edge less the channel's. By our own rule, the glass's valence edge passes over one filled level for every 20 anions, which in oxides usually puts it 0.2 to 0.7 eV under the highest, and with nitrogen can put it further. Its conduction edge passes over up to as many empty levels that are spread over fewer than ten atoms.", "run_times": ["r²SCAN and HSE06 on the channel's crystal (4 atoms): 11 s on 16 vCPUs (Intel Xeon).", "melt, quench and vibrations of the glass with PET-MAD, 6 runs (137 atoms): 2,350 to 3,089 s each on 4 vCPUs (AMD EPYC).", "r²SCAN relaxation of the glass in the DFT code, 6 runs (137 atoms): 147 to 1,502 s each on 16 vCPUs (AMD EPYC, Intel Xeon).", "levels of the glass in the DFT code, once with HSE06 and twice with dielectric-dependent PBE0, 6 runs (137 atoms): 474 to 1,198 s each on 16 vCPUs (AMD EPYC, Intel Xeon).", "melt and quench of the insulator on the channel with PET-MAD, 10 runs (322 atoms): 1,281 to 2,316 s each on 16 vCPUs (AMD EPYC).", "r²SCAN relaxation of the stack in the DFT code, 10 runs (412 atoms): 392 to 889 s each on 16 vCPUs (AMD EPYC, Intel Xeon)."]}